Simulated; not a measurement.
{"formula": "Sr2NiRhGe2", "space_group": "Ibam", "property": "plasma frequency and Fermi velocity", "method": {"name": "r²SCAN+rVV10", "program": "The DFT code and BoltzTraP2 26.3.1", "known_error": "In our tests on 28 metals, its plasma frequencies missed the measured ones by 13% in the median and were mostly too high, most of all in the magnets Fe and FeSn, at 1.7 and 2.6 times the measured."}, "notes": ["BoltzTraP2 interpolated the bands from 322 irreducible k-points. The sums over the Fermi surface are at 300 K, without spin–orbit coupling. The plasma frequency is Drude's, unscreened. All electrons are taken to have one mean free path λ, which isn't calculated. Correlations that make electrons heavier are left out."], "values": {"plasma_frequency_eV": 2.91, "rms_fermi_velocity_1e5_m_per_s": 4.11, "resistivity_times_mean_free_path_1e-16_ohm_m2": 25.2, "lowest_plasma_frequency_eV": 2.57, "highest_plasma_frequency_eV": 3.44, "resistivity_times_mean_free_path_along_best_axis_1e-16_ohm_m2": 17.9, "resistivity_times_mean_free_path_along_worst_axis_1e-16_ohm_m2": 32.7}, "structure": {"cell": {"a": 5.652, "b": 17.625, "c": 5.815}, "sites": [["Sr", "8j", 0.2477, 0.3472, 0], ["Ni", "4a", 0, 0, 0.25], ["Rh", "4b", 0.5, 0, 0.25], ["Ge", "8j", 0.2385, 0.0735, 0]], "relaxed_in": "r²SCAN+rVV10", "starting_structure": "a calculated one from the Alexandria database"}, "ground_state": {"method": "r²SCAN+rVV10", "program": "dft", "energy_above_hull_meV_per_atom": 48, "magnetic_order": "none"}, "notes_on_the_results": {"notes": ["The plasma frequency is 3.44 eV along c, 2.62 along b and 2.57 along a, with a root mean square of 2.91. On their own k-mesh, these sums have 0.46 states per eV and atom at the Fermi level.", "The resistivity times λ is 17.9 × 10⁻¹⁶ Ω m² along c, 30.6 along a and 32.7 along b, with a harmonic mean of 25.2."]}, "run_times": {"this_property": ["r²SCAN+rVV10 single point with band energies, 5 runs (12 atoms, 147 k-points): from 15 s (bands at 50 k-points) to 61 s (bands at 320 k-points) on 16 vCPUs (Intel Xeon), summing to 3.1 min.", "BoltzTraP2, band interpolation and Boltzmann transport, 3 runs (12 atoms, 7 bands): from 2 s (50 irreducible k-points) to 4 s (143 irreducible k-points) on 4 vCPUs (AMD EPYC), summing to 9 s.", "Together these used 50 vCPU-minutes."]}}